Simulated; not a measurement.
{"formula": "Mg2C3", "space_group": "Pnnm", "property": "surface energy and band edges", "of": {"face": "(1 1 0)", "termination": "Mg, with C at 0.31 Å beneath it as cut"}, "method": {"name": "r²SCAN on a slab, with HSE06 for the band edges that are marked so", "program": "dft", "known_error": "In our tests on ten faces, ionisation energies were on average 0.4 eV off in HSE06 and 0.8 in r²SCAN, and up to 1.1 and 1.7 too low (MgO), and seven faces' affinities 0.3 and 0.4 eV off on average, and up to 0.9 and 1.2; the surface energy is untested."}, "notes": ["The cut breaks 19.5 Mg–C (2.19 to 2.46 Å) bonds per nm², for the two new faces together.", "The slab is bare and stoichiometric. A learned potential (PET-OMat) chose its cut and starting positions, from which r²SCAN relaxed it, with its middle held. A reconstruction may have been missed.", "The remaining notes are on the crystal's structure and ground state.", "The gap in r²SCAN is typically 20 to 30% too narrow, by our tests."], "structure": {"cell": {"a": 5.264, "b": 6.401, "c": 3.718}, "sites": [["Mg", "4g", 0.3917, 0.2089, 0], ["C", "2a", 0, 0, 0], ["C", "4g", 0.207, 0.8827, 0]], "relaxed_in": "r²SCAN", "starting_structure": "a calculated one from the Materials Project", "slab": {"atoms": 50, "thickness_A": 20.3, "surface_cell": {"a": 3.72, "b": 8.29, "gamma": 90.0}}}, "values": {"surface_energy_J_per_m2": 0.98, "ionisation_energy_eV": 3.38, "electron_affinity_eV": 1.4, "ionisation_energy_hse06_eV": 3.68, "electron_affinity_hse06_eV": 1.26, "gap_at_face_eV": 1.98, "tensile_surface_stress_averaged_over_directions_N_per_m": 0.2, "outer_atoms_move_out_from_slab_middle_A": {"Mg": -0.19}}, "ground_state": {"method": "r²SCAN", "program": "dft", "energy_above_hull_meV_per_atom": 59, "magnetic_order": "none"}, "run_times": {"this_property": ["The learned potential PET-OMat, first guess at the structure, which DFT may not use (10 atoms): 10 s on 4 vCPUs (AMD EPYC).", "The learned potential PET-OMat, screening and relaxations of candidate slabs, 3 runs (at most 128 atoms): from 51 s (1 face) to 7.8 min (13 faces) on 16 vCPUs (AMD EPYC), summing to 9.8 min.", "r²SCAN relaxation in a fixed cell, 6 runs (cell with vacuum): from 6 s (30 atoms, 10 k-points, 5 steps) to 18 s (60 atoms, 12 k-points, 4 steps) on 16 vCPUs (AMD EPYC), summing to 71 s.", "r²SCAN single point, 4 runs (cell with vacuum): from 8 s (40 atoms, 12 k-points) to 15 s (50 atoms, 16 k-points) on 16 vCPUs (AMD EPYC), summing to 48 s.", "r²SCAN single point, 8 runs: from 5 s (10 atoms, 96 k-points) to 19 s (30 atoms, 16 k-points, cell with vacuum) on 4 vCPUs (AMD EPYC), summing to 87 s.", "r²SCAN single point with band energies, 3 runs (cell with vacuum): from 23 s (50 atoms, 18 k-points, bands at 26 k-points) to 28 s (60 atoms, 12 k-points, bands at 22 k-points) on 16 vCPUs (AMD EPYC), summing to 75 s.", "r²SCAN single point with band energies, 2 runs (10 atoms, bands at 1 k-point): 4 s (90 k-points) and 4 s (64 k-points) on 4 vCPUs (AMD EPYC).", "HSE06 single point with band energies (10 atoms, 90 k-points, bands at 3 k-points): 26 s on 16 vCPUs (AMD EPYC).", "HSE06 single point, 3 runs (cell with vacuum): from 98 s (30 atoms, 6 k-points) to 2.6 min (40 atoms, 6 k-points) on 16 vCPUs, summing to 6.5 min.", "Together these used 5.4 vCPU-hours.", "These runs were for 3 cuts of its faces together."]}}